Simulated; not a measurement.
{"formula": "Zn2Si2SbAs3", "space_group": "C2", "property": "point defect", "of": {"defect": "Sb vacancy"}, "method": {"name": "DD-RSH-CAM supercell at one k-point, with the atoms held where r²SCAN left them after a search in PBEsol, and corrected for its size", "program": "VASP 6.6.1, with our DFT code for the band gap and the permittivities, and pydefect 0.10.1 for the correction", "known_error": "Seven anion vacancies' levels were 0.2 eV from measured ones on average."}, "notes": ["Charges from +3 to −1 were calculated, in a supercell of 48 atoms whose images lie 10.6 Å apart. There, at one mean-value k-point, away from Γ, VASP relaxed 13 defect structures with PBEsol, and then, with r²SCAN, the best at each charge that the defect held. A relaxation stops, often at its first step in the second functional, once it is predicted to gain under 4 meV more in the first or 8 meV in the second, and that gain is counted. One that runs out of steps may have up to 50 meV left. The size correction (after Kumagai and Oba) uses a static permittivity of 13.1 to 13.9 by axis.", "Only the nearest neighbours are listed, so longer bonds may be left out."], "caution": "Some of these results are doubtful; see the notes after them.", "structure": {"cell": {"a": 12.498, "b": 5.71, "c": 5.738, "beta": 116.67}, "sites": [["Zn", "4c", 0.1306, 0, 0.8673], ["Si", "4c", 0.1291, 0.5255, 0.3906], ["Sb", "2a", 0, 0.2702, 0], ["As", "2b", 0, 0.755, 0.5], ["As", "4c", 0.2499, 0.2658, 0.7359]], "relaxed_in": "r²SCAN", "starting_structure": "a calculated one, made by putting other elements into a structure from the Materials Project or the Crystallography Open Database and relaxing it with the learned potential PET-OMat"}, "values": {"host_band_gap_eV": 1.4, "stable_charges": null, "transition_levels": [{"charges": "+1/0", "above_valence_band_eV": null, "below_conduction_band_eV": null}, {"charges": "0/-1", "above_valence_band_eV": 0.46, "below_conduction_band_eV": 0.94}]}, "ground_state": {"method": "r²SCAN", "program": "our DFT code", "energy_above_hull_meV_per_atom": 32, "magnetic_order": "none"}, "notes_on_the_results": {"notes": ["VASP then ran DD-RSH-CAM on three of the defect's structures and on the perfect cell, with the atoms held. Those are the states that were stable in r²SCAN or might become so, and the hybrid hasn't tested any other charge. The valence-band top is the perfect cell's highest level, moved by r²SCAN's step from its k-point to the true top, and the gap of 1.4 eV is DD-RSH-CAM's by our DFT code. These values leave out spin–orbit coupling, which narrows the ground state's gap by 0.09 eV. DD-RSH-CAM's share of exact exchange falls from 100% at short range to 8% at long range, which is the inverse of the crystal's electronic permittivity, and is half way between at 0.4 Å.", "A carrier is widely spread in the hybrid. In so small a cell its exchange with itself and the size correction then make its level too deep, so that isn't settled.", "As the Fermi level rises through the gap, the defect's charge seems to go from +1 to 0, then −1. (+1/0) isn't settled, and came out 0.23 eV above the valence-band top and 1.16 eV below the conduction-band bottom. (0/−1) lies 0.46 eV above the valence-band top and 0.94 eV below the conduction-band bottom.", "Counting from the valence-band top, the study from r²SCAN's energies, in HSE06's gap of 1.4 eV, has (0/−1) at 0.37 eV. That puts (0/−1) 1.01 eV below HSE06's conduction-band bottom.", "At a charge of +1, its 2 nearest Si (at first 2.55 Å away) move about 0.35 Å inwards, and its 2 nearest Zn (at first 2.60 Å away) move about 0.2 Å outwards. At a charge of 0, with one unpaired electron and 46% of the atoms' spin on two Si, its 2 nearest Si (at first 2.55 Å away) move about 0.35 Å inwards, and its 2 nearest Zn (at first 2.60 Å away) move about 0.15 Å outwards. At a charge of −1, one Zn atom nearby moves 1.9 Å towards the site, and then has 2 Si at 2.48 Å and 1 As at 2.85 Å.", "At a charge of +1 a carrier has a wide orbital, which in so small a cell gains up to 0.15 eV too much by exchange with itself, so it may be bound that much less.", "The study in r²SCAN has these doubts, which the hybrid hasn't tested. With the Fermi level at the valence-band top, As on Sb's site and a distant vacancy of As together cost 0.6 eV less, so there this vacancy may turn into such a pair.", "The remaining notes are on the crystal's structure and ground state.", "Without spin–orbit coupling, a narrow gap in r²SCAN of a compound of Sb, Te, Hg or Tl can be too wide as well as too narrow."]}, "run_times": {"this_property": ["Our DFT code, r²SCAN DFPT permittivity and Born charges with their ground state (8 atoms, 128 k-points, 432-point k-mesh for the density and further k-points of its own for the field's response): 20 min on 4 vCPUs (Intel Xeon Platinum 8488C).", "Our DFT code, RPA@r²SCAN dielectric matrix at one q-point with its ground state (8 atoms, 4 k-points, 763 empty bands, 150 eV screening cutoff): 10 s on 16 vCPUs (AMD EPYC).", "Our DFT code, DD-RSH-CAM single point (8 atoms, 75 k-points): 87 s on 16 vCPUs (AMD EPYC).", "Our DFT code, DD-RSH-CAM's screened stand-in single point with band energies (8 atoms, 75 k-points, bands at 2 k-points): 78 s on 16 vCPUs (AMD EPYC).", "Our DFT code, r²SCAN single point (8 atoms, 48 k-points): 6 s on 4 vCPUs (AMD EPYC 9R45).", "Our DFT code, HSE06 single point with band energies (8 atoms, 75 k-points, bands at 2 k-points): 1.7 min on 16 vCPUs (AMD EPYC).", "Our DFT code, r²SCAN single point with band energies (8 atoms, 5×5×5 k-mesh, bands at 4 k-points): 13 s on 4 vCPUs (Intel Xeon 6975P-C).", "Our DFT code, r²SCAN DFPT Γ-point phonons, permittivity and Born charges with their ground state (8 atoms, 128 k-points, 432-point k-mesh for the density and further k-points of its own for the field's response): 4.8 min on 16 vCPUs (AMD EPYC).", "pydefect, finite-size charge corrections, 14 runs: 2 to 3 s each on 4 vCPUs, summing to 34 s.", "Its runs, timed or not, include those on the perfect crystal, and the semilocal search for the defect's structures."]}}